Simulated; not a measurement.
{"property": "how strain changes a hop's barrier", "host": "wurtzite AlN", "formula": "AlN", "defect": "an interstitial Ga", "symbol": "Ga_i", "method": "Plane-wave PAW DFT, in a supercell of 160 sites with one k-point away from Γ, Gaussian smearing of 0.01 eV and no symmetry, at 0 K and without vibrations, dispersion or spin–orbit coupling. The starts are the lowest form and the highest saddle of the lowest path for long-range travel that a search with elastic bands had found in r²SCAN, without strain and with an older build. r²SCAN relaxed the atoms to 0.005 eV/Å without strain, and to 0.01 at each strain of the series. The saddle, to twice those forces, came from a minimum-mode search that tested its curvature and order once but not its ends, and was mostly followed by relaxations across that mode and our own Newton steps along it. HSE06 and PBEsol each moved the atoms again, without strain. Each method has its own lattice and elastic constants, and its cutoff's middle is 570 eV in r²SCAN, 510 eV in HSE06 and 510 eV in PBEsol. Each relaxed cell was searched for lower electronic states. A strained one starts from the unstrained structure and magnetic order, so another form may come lower under strain. Dipoles come from the stress less the perfect supercell's, averaged over the defect's own symmetry. Charged formation energies have Kumagai and Oba's correction, with r²SCAN's static permittivity and its slope in the strain. Their dipoles take the band edge's own slope, in place of the program's estimated offset. A barrier is a plain difference of energies.", "known_error": "This kind missed its check against measurements. The main methods missed five measured migration volumes, all small, by 93% of their mean size on average. Only one was in a host with a gap, germanium, where r²SCAN has the right sign but over twice the size. No saddle's anisotropy was checked. A migration volume can depend on the supercell's size, mostly in oxides and Ge. In r²SCAN a larger supercell changed 13 of 77 migration volumes by over 10% and 0.5 Å³, with a median of 19% among those. Ten of them were among the 32 in oxides, and two among the five in Ge.", "definitions": "Strain and stress are positive in tension. The conventional cell's a lies along x and its b in the plane of x and y, and tensors are listed as xx, yy, zz, yz, xz and xy. The elastic dipole is minus the formation energy's slope in the strain, with the atoms' chemical potentials fixed. The relaxation volume is that energy's slope in the pressure, where 1 Å³ is 6.24 meV/GPa. It's the crystal's change of volume at a fixed number of sites. An atom's listed neighbours are only its nearest, and may leave out bonds that are over about a tenth longer. A charged defect's values depend on where its electrons go, and have the Fermi level tied to the valence band's top unless they name the conduction band. Where a strain splits either edge, dipoles and slopes take its mean. The barrier is the saddle's energy over the lowest form's, which needn't lie beside it, and leaves out the defect's formation. The migration dipole is the saddle's less the mean over the lowest form's orientations, and a positive migration volume means that pressure raises the barrier. Under biaxial strain the crystal is a film on the named plane with a free face, and under uniaxial stress a bar along the named direction with free sides, both by linear elasticity. Slopes are for the printed orientation under each equivalent plane or direction. The series takes at each sign the one that lowers the energy most, as if the defect could turn, and does so for the form and the saddle separately, so it gives the easiest copy of this hop, which needn't be enough for long-range travel. The barrier's slopes hold only while a strain splits the lowest form's orientations by less than kT.", "notes": ["In its lowest form the added Ga has taken a site of Al, and the lattice nearby has made room for the Al that it ousted.", "Another form lay within 0.15 eV of the lowest, and could fall below it under strain.", "Another path's top lay within 0.15 eV of this saddle, and could come lower under strain.", "This charge needn't be the stable one at a given Fermi level.", "Without strain, one such path runs only within one plane, or any equivalent one, and the search found none as low that spreads further.", "At a biaxial strain of -2% in r²SCAN, the saddle may have changed its form, as an atom moved 0.59 Å."], "host_crystal": {"space_group": "P6_3mc", "a_b_c_Å": {"r²SCAN": [3.107, 3.107, 4.979], "HSE06": [3.105, 3.105, 4.968], "PBEsol": [3.113, 3.113, 4.982]}, "volume_per_atom_Å3": {"r²SCAN": 10.41, "HSE06": 10.37, "PBEsol": 10.45}, "bulk_modulus_GPa": {"r²SCAN": 210, "HSE06": 212, "PBEsol": 200}, "elastic_constants_in_r²SCAN_GPa": {"C11": 407, "C12": 137, "C13": 105, "C33": 383, "C44": 123, "C66": 135}, "band_gap_eV": {"r²SCAN": 4.91, "HSE06": 5.62, "PBEsol": 4.11}, "gap_under_pressure_meV_per_GPa": {"r²SCAN": 42.1, "HSE06": 43.7, "PBEsol": 41.2}}, "lowest_form": {"charge": 3, "net_spin_μB": 0, "structure_in_r²SCAN": {"point_group_within_0.1_Å": "m", "in_words": "One Ga has 4 N at 1.89 to 2.01 Å, and lies on a site of Al, which in the perfect crystal has 4 neighbours at a mean 1.89 Å. One Al lies between the sites, with 3 N at 1.78 to 1.87 Å, 1 N at 2.03 Å and 2 Al at 2.45 to 2.52 Å. One Al lies between the sites, with 1 N at 1.82 Å, 2 N at 2.01 Å, 2 N at 2.17 Å and 5 Al at 2.40 to 2.50 Å. A site of Al, which in the perfect crystal has 4 neighbours at a mean 1.89 Å, is empty, with 2 N at 1.85 Å and 2 N at 2.01 to 2.05 Å from its middle.", "nearest_atoms_Å": ["Al -1.23 -0.71 -1.53", "Al 0.23 0.13 0.26", "Ga 2.08 1.20 1.91", "N -2.75 -1.60 -1.35", "N -1.02 -0.59 1.37", "N 0.47 -1.43 -1.22", "N -1.00 1.13 -1.23", "N 3.61 2.08 1.23", "N 2.01 1.16 3.81", "N 1.88 -0.63 1.12", "N 0.39 1.94 1.12", "N -1.12 -0.64 -3.55", "Al 2.20 -0.68 -0.83", "Al 0.51 2.25 -0.83", "Al 0.44 -1.65 2.00", "Al -1.21 1.21 2.00", "Al -2.80 -1.63 -3.27"]}, "Bader_charges_and_volumes_in_r²SCAN": "Ga +1.64 e and 9.0 Å³; Al +2.50 e and 3.6 Å³; Al +2.49 e and 3.4 Å³; the perfect host's Al +2.50 e and 3.7 Å³; the perfect host's N -2.50 e and 17.1 Å³", "elastic_dipole_eV": {"r²SCAN": [7.1, 5.9, 30.6, -1.0, -1.8, 1.0], "HSE06": [6.5, 5.3, 29.4, -1.0, -1.7, 1.1], "PBEsol": [6.6, 5.6, 29.3, -0.9, -1.6, 0.9]}, "relaxation_volume_Å3": {"r²SCAN": 11.9, "HSE06": 11.1, "PBEsol": 11.9}, "relaxation_volume_with_the_Fermi_level_at_the_conduction_band_Å3": {"r²SCAN": 32.1, "HSE06": 32.1, "PBEsol": 31.7}}, "saddle": {"charge": 3, "net_spin_μB": 0, "structure_in_r²SCAN": {"point_group_within_0.1_Å": "1", "in_words": "One Ga lies between the sites, with 3 N at 1.79 to 1.96 Å, 1 Al at 2.32 Å and 1 Al at 2.58 Å. One Al lies between the sites, with 4 N at 1.80 to 2.05 Å and 3 Al at 2.55 to 2.57 Å. One Al lies between the sites, with 3 N at 1.77 to 1.83 Å, 1 Ga at 2.32 Å and 1 Al at 2.37 Å. A site of Al, which in the perfect crystal has 4 neighbours at a mean 1.89 Å, is empty, with 4 N at 1.89 to 2.06 Å from its middle. A site of Al, which in the perfect crystal has 4 neighbours at a mean 1.89 Å, is empty, with 3 N at 1.82 to 2.04 Å and 1 N at 2.25 Å from its middle. The host's other largest moves are Al by 0.40 Å and N by 0.35 Å.", "nearest_atoms_Å": ["Al -0.91 0.53 -2.03", "Al 0.70 0.27 -0.04", "Ga 0.23 -0.89 1.91", "N -0.79 0.45 0.90", "N 0.73 -0.44 3.57", "N 2.37 0.57 0.53", "N -2.41 -0.45 -1.86", "N -0.78 2.33 -1.83", "N 0.80 -0.34 -1.76", "N 0.72 -2.21 0.68", "N -0.80 0.50 -4.08", "Al 2.60 0.60 -1.42", "Al -2.47 -0.49 -3.77", "Al -0.79 2.43 -3.76", "Al 0.79 -2.30 4.00"]}, "Bader_charges_and_volumes_in_r²SCAN": "Ga +1.47 e and 9.4 Å³; Al +2.49 e and 3.6 Å³; Al +2.46 e and 3.7 Å³", "elastic_dipole_eV": {"r²SCAN": [12.9, 9.7, 41.9, -1.7, -2.6, 2.0], "HSE06": [12.5, 8.9, 40.8, -1.5, -2.4, 1.9], "PBEsol": [12.6, 9.0, 40.0, -1.4, -2.3, 1.7]}, "relaxation_volume_Å3": {"r²SCAN": 17.4, "HSE06": 16.7, "PBEsol": 17.5}, "relaxation_volume_with_the_Fermi_level_at_the_conduction_band_Å3": {"r²SCAN": 37.7, "HSE06": 37.7, "PBEsol": 37.3}}, "hop": {"largest_moves_between_its_ends": "Al by (-0.3, 1.6, -0.6) Å and Ga by (1.2, 0.6, -0.7) Å", "barrier_eV": {"r²SCAN": 1.44, "HSE06": 1.53, "PBEsol": 1.4}, "migration_dipole_eV": {"r²SCAN": [6.5, 3.2, 11.3, -1.7, -2.6, 2.0], "HSE06": [6.6, 3.1, 11.5, -1.5, -2.4, 1.9], "PBEsol": [6.5, 2.8, 10.6, -1.4, -2.3, 1.7]}, "migration_volume_Å3": {"r²SCAN": 5.6, "HSE06": 5.6, "PBEsol": 5.6}, "slopes_of_the_barrier": {"meV_per_%_of_biaxial_strain": {"(0 0 1)": {"r²SCAN": -35, "HSE06": -31, "PBEsol": -29}}, "meV_per_%_of_strain_under_uniaxial_stress": {"[1 0 0]": {"r²SCAN": -33, "HSE06": -34, "PBEsol": -34}, "[1 1 0]": {"r²SCAN": -24, "HSE06": -21, "PBEsol": -18}, "[0 1 0]": {"r²SCAN": 20, "HSE06": 22, "PBEsol": 21}}}, "classical_rates_with_an_assumed_prefactor_of_1e13_per_s": {"at_400_°C": {"log10_of_hops_per_s": {"r²SCAN": 2.2, "HSE06": 1.5, "PBEsol": 2.5}, "factor_at_1_GPa_of_pressure": {"r²SCAN": 0.55, "HSE06": 0.55, "PBEsol": 0.55}, "range_of_the_methods_in_decades": 1.0}, "at_1000_°C": {"log10_of_hops_per_s": {"r²SCAN": 7.3, "HSE06": 6.9, "PBEsol": 7.5}, "factor_at_1_GPa_of_pressure": {"r²SCAN": 0.73, "HSE06": 0.73, "PBEsol": 0.73}, "range_of_the_methods_in_decades": 0.5}}}, "agreement_of_the_methods": "Each of the defect's volumes and slopes has 3 methods. Of the 9 that aren't close to zero, they agree on every sign, and their range is a median 4% of the largest size.", "series_in_r²SCAN": {"hydrostatic_pressure": {"volume_change_%": [-1.5, 0.0, 1.5], "pressure_GPa": [3.24, 0.0, -3.05], "lowest_form": {"mean_distance_from_Ga_to_its_4_nearest_N_Å": [1.943, 1.952, 1.961]}, "saddle": {"mean_distance_from_Ga_to_its_3_nearest_N_Å": [1.869, 1.874, 1.879]}, "barrier_eV": [1.548, 1.437, 1.33]}, "biaxial_strain_on_(0 0 1)": {"strain_%": [-2.0, -1.0, 0.0, 1.0, 2.0], "stress_GPa": [-10.58, -5.08, 0.0, 4.68, 8.97], "volume_change_per_unit_strain": 1.45, "lowest_form": {"mean_distance_from_Ga_to_its_4_nearest_N_Å": [1.936, 1.944, 1.952, 1.961, 1.969]}, "saddle": {"mean_distance_from_Ga_to_its_3_nearest_N_Å": [1.903, 1.868, 1.874, 1.881, 1.888]}, "barrier_eV": [1.435, 1.463, 1.437, 1.395, 1.339]}, "uniaxial_stress_along_[1 0 0]_unless_another_is_named": {"strain_%": [-1.0, 0.0, 1.0], "stress_GPa": [-3.56, 0.0, 3.39], "volume_change_per_unit_strain": 0.52, "lowest_form": {"direction": ["[0 1 0]", null, "[1 0 0]"], "mean_distance_from_Ga_to_its_4_nearest_N_Å": [1.95, 1.952, 1.955]}, "saddle": {"direction": ["[0 1 0]", null, "[1 0 0]"], "mean_distance_from_Ga_to_its_3_nearest_N_Å": [1.87, 1.874, 1.876]}, "barrier_eV": [1.432, 1.437, 1.409]}}, "run_times": ["r²SCAN relaxation and search for lower states of the perfect supercell, in the DFT code (160 atoms): 79 s on 8 vCPUs (AMD EPYC).", "r²SCAN relaxation and search for lower states, in the DFT code (161 atoms): 82 s on 8 vCPUs (AMD EPYC).", "r²SCAN relaxations and searches for lower states under strain of the perfect supercell, in the DFT code, 4 runs (160 atoms): 119 to 241 s each on 8 vCPUs (AMD EPYC).", "r²SCAN relaxations and searches for lower states under strain, in the DFT code (161 atoms): 757 s on 8 vCPUs (AMD EPYC).", "r²SCAN saddle search and search for lower states, in the DFT code (161 atoms): 509 s on 8 vCPUs (AMD EPYC).", "r²SCAN saddle searches and searches for lower states under strain, in the DFT code (161 atoms): 1,097 s on 8 vCPUs (AMD EPYC).", "HSE06 relaxation and search for lower states of the perfect supercell, in the DFT code (160 atoms): 27 s on one H200.", "HSE06 relaxation and search for lower states, in the DFT code (161 atoms): 27 s on one H200.", "HSE06 saddle search and search for lower states, in the DFT code (161 atoms): 27 s on one H200.", "PBEsol relaxation and search for lower states of the perfect supercell, in the DFT code (160 atoms): 36 s on 8 vCPUs (AMD EPYC).", "PBEsol relaxation and search for lower states, in the DFT code (161 atoms): 61 s on 8 vCPUs (AMD EPYC).", "PBEsol saddle search and search for lower states, in the DFT code (161 atoms): 96 s on 8 vCPUs (AMD EPYC)."]}